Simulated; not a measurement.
{"formula": "Zr3AuIn2", "space_group": "P4/mmm", "property": "Bader charges", "method": {"name": "r²SCAN, with Bader's analysis of the density", "program": "our DFT code", "known_error": "In our tests on over 100 crystals, our DFT code's and VASP's mean charges of an element differed by 0.01 e in the median, and by about 0.3 e at most, in perchlorates, where our DFT code's match a calculation with all the electrons."}, "notes": ["Sites are numbered by element in the order of the structure's list, and are given only where an element's atoms differ by 0.05 e or more.", "A Bader charge is not an oxidation state: in a salt it's usually smaller, and in an alloy it also counts how the atoms share the space.", "Our own script averages the atoms' charges, and gives any maximum of the density on a bond between two like atoms of a non-metal or metalloid to those atoms.", "Electrons between the atoms, as in an electride, count as an atom's unless the density has a maximum there.", "The values leave out spin–orbit coupling."], "values": {"mean_charges_e": {"Zr": 1.06, "Au": -1.43, "In": -0.88}, "charges_of_unlike_sites_e": {"Zr1": 0.86, "Zr2": 1.16}, "mean_basin_volumes_Å3": {"Zr": 17.2, "Au": 24.3, "In": 25.4}}, "structure": {"cell": {"a": 3.137, "c": 12.85}, "sites": [["Zr", "1a", 0, 0, 0], ["Zr", "2g", 0, 0, 0.3459], ["Au", "1d", 0.5, 0.5, 0.5], ["In", "2h", 0.5, 0.5, 0.173]], "relaxed_in": "r²SCAN", "starting_structure": "a calculated one from the Alexandria database"}, "ground_state": {"method": "r²SCAN", "program": "our DFT code", "energy_above_hull_meV_per_atom": 13, "magnetic_order": "none"}, "run_times": {"this_property": ["Our DFT code, r²SCAN single point with Bader charges (6 atoms, 676 k-points): 13 s on 4 vCPUs (AMD EPYC)."]}}